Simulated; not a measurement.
{"formula": "RhO(PO4)", "space_group": "C2/c", "property": "band gap", "method": {"name": "HSE06, without phonons or spin–orbit coupling", "program": "dft", "known_error": "In our tests HSE06 and r²SCAN disagreed on which magnets are half-metals, as on Co₂MnSi and Co₂FeSi, and we have no test of one spin's gap against measurement."}, "notes": ["HSE06 exaggerates a metal's splitting of the spins, and can make a half-metal of one that really has no such gap, or no moments.", "The calculation keeps the crystal's symmetry, so it could miss a gap that needs orbitals or charges to order, or atoms to pair.", "Spin–orbit coupling, which is left out, can open a gap in a partly filled 4d or 5d shell.", "An atomic sphere holds only a third to three quarters of a 4d or 5d ion's spin.", "The remaining notes are on the crystal's structure and ground state.", "Without a U, r²SCAN can turn an insulating oxide or halide with moments into a metal.", "r²SCAN can give a metal moments that are too large, or that the real one lacks, and can choose the wrong order."], "caution": "Some of these results are doubtful; see the notes after them.", "values": {"band_gap_eV": 0.0, "gap_of_one_spin_eV": 3.64, "sizes_of_the_largest_moments_within_atomic_spheres_μB": {"Rh": 0.72, "O": 0.66}}, "structure": {"cell": {"a": 6.506, "b": 8.069, "c": 6.95, "beta": 115.47}, "sites": [["Rh", "4a", 0, 0, 0], ["P", "4e", 0, 0.3228, 0.25], ["O", "4e", 0, 0.9196, 0.25], ["O", "8f", 0.1136, 0.2166, 0.1386], ["O", "8f", 0.1809, 0.4347, 0.4155]], "relaxed_in": "r²SCAN", "starting_structure": "a calculated one from the Open Quantum Materials Database"}, "ground_state": {"method": "r²SCAN", "program": "dft", "energy_above_hull_meV_per_atom": 91, "band_gap_eV": 0.0, "magnetic_order": "ferromagnetic"}, "notes_on_the_results": {"notes": ["It is a half-metal in HSE06: the majority spin has a gap of 3.64 eV, with the Fermi level about 0.7 eV above the gap's lower edge.", "In r²SCAN it isn't a half-metal.", "HSE06's run for the gap ends with other moments than the ground state's: the net moment per formula unit goes from 1.30 to 2.00 μB.", "The remaining notes are on the crystal's structure and ground state.", "The ground state leaves out spin–orbit coupling, which is strong on Rh, and can change or remove the moments, and with them the order and any gap."]}, "run_times": {"this_property": ["HSE06 single point with band energies, 2 runs (14 atoms, 96 k-points, bands at 11 k-points, spin-polarised): 65 to 71 s each on 16 vCPUs (AMD EPYC).", "PBEsol+U single point, 6 runs (14 atoms, 18 k-points, spin-polarised): 6 to 7 s each on 4 vCPUs (AMD EPYC), summing to 40 s.", "PBEsol+U search for the lowest filling of the orbitals (14 atoms, 18 k-points, spin-polarised, light settings): 22 s on 4 vCPUs (AMD EPYC).", "Together these used 40 vCPU-minutes."]}}